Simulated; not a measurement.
{"formula": "NaY(CO3)F2", "space_group": "Pnma", "property": "Bader charges", "method": {"name": "r²SCAN, with Bader's analysis of the density", "program": "our DFT code", "known_error": "In our tests on over 100 crystals, our DFT code's and VASP's mean charges of an element differed by 0.01 e in the median, and by about 0.3 e at most, in perchlorates, where our DFT code's match a calculation with all the electrons."}, "notes": ["A Bader charge is not an oxidation state: in a salt it's usually smaller, and in an alloy it also counts how the atoms share the space.", "Our own script averages the atoms' charges, and gives any maximum of the density on a bond between two like atoms of a non-metal or metalloid to those atoms.", "The remaining notes are on the crystal's structure and ground state.", "The gap in r²SCAN is typically 20 to 30% too narrow, by our tests."], "values": {"mean_charges_e": {"Na": 0.91, "Y": 2.38, "C": 2.39, "O": -1.34, "F": -0.83}, "mean_basin_volumes_Å3": {"Na": 8.4, "Y": 11.8, "C": 3.4, "O": 15.9, "F": 14.6}}, "structure": {"cell": {"a": 6.309, "b": 6.955, "c": 9.157}, "sites": [["Na", "4c", 0.1699, 0.25, 0.2178], ["Y", "4c", 0.0113, 0.25, 0.5773], ["C", "4c", 0.4579, 0.25, 0.5585], ["O", "4c", 0.1571, 0.25, 0.9567], ["O", "4c", 0.3346, 0.25, 0.447], ["O", "4c", 0.3672, 0.25, 0.6858], ["F", "8d", 0.0437, 0.5605, 0.6307]], "relaxed_in": "r²SCAN", "starting_structure": "a measured one from the Crystallography Open Database"}, "ground_state": {"method": "r²SCAN", "program": "our DFT code", "energy_above_hull_meV_per_atom": 0, "magnetic_order": "none"}, "run_times": {"this_property": ["Our DFT code, r²SCAN single point with Bader charges (32 atoms, 96 k-points): 17 s on 16 vCPUs (AMD EPYC)."]}}